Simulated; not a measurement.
{"formula": "ZnSnVF6", "space_group": "P-31c", "property": "lattice thermal conductivity", "of": {"temperature_K": 300}, "method": {"name": "harmonic phonons by finite displacements in r²SCAN+U", "program": "Our DFT code for the forces and phonopy 4.13 for the interpolation, with our own scripts for the force constants and sums", "known_error": "In our tests of r²SCAN, 11 of 136 crystals with a measured structure had an imaginary mode, and in 7 crystals whose lowest mode was at 20i to 73i cm⁻¹, VASP's lay within 9 cm⁻¹ of it."}, "notes": ["The values leave out spin–orbit coupling.", "The remaining notes are on the crystal's structure and ground state.", "In our tests on five chlorides and bromides, the gap in r²SCAN with a U was up to 1.5 eV too narrow. We have tested no fluoride, whose gap may be several eV too narrow.", "r²SCAN+U can choose the wrong magnetic order, or give one to a crystal that really has none."], "caution": "The crystal's structure or ground state is in some doubt; see the notes after the results.", "values": {"conductivity_W_per_m_K": null}, "structure": {"cell": {"a": 5.416, "c": 10.153}, "sites": [["Zn", "2c", "1/3", "2/3", 0.25], ["Sn", "2b", 0, 0, 0], ["V", "2d", "2/3", "1/3", 0.25], ["F", "12i", 0.0072, 0.362, 0.1414]], "relaxed_in": "r²SCAN+U (U = 1 eV on V)", "starting_structure": "a calculated one from the Alexandria database"}, "ground_state": {"method": "r²SCAN+U", "program": "our DFT code", "energy_above_hull_meV_per_atom": 77, "magnetic_order": "ferromagnetic", "kind_of_order_is_decided_in_this_method": false}, "notes_on_the_results": {"notes": ["No conductivity was calculated, since the Boltzmann equation needs every phonon to be real.", "There are imaginary modes at 1 of the 4 wavevectors that were calculated. The lowest calculated mode is 41i cm⁻¹ at M. It has 55% of its kinetic energy on F, 19% on Zn, 13% on V and 13% on Sn. F moves furthest. So the crystal would distort at 0 K, unless zero-point motion prevents it. Heat can make such a structure stable, which harmonic phonons can't show.", "The remaining notes are on the crystal's structure and ground state.", "The magnetic order is undecided, since the lowest states are too close to rank with confidence.", "The gap depends on the order: in r²SCAN+U and on the same k-points, another state, with opposed spins and no net moment, has a gap that is 0.11 eV wider."]}, "run_times": {"this_property": ["Our DFT code, r²SCAN+U single point, 48 runs (spin-polarised): from 11 s (18 atoms, 144 k-points) to 92 s (36 atoms, 72 k-points) on 16 vCPUs, summing to 51 min.", "Our DFT code, PBEsol+U single point, 2 runs (18 atoms, spin-polarised): 13 s (48 k-points) and 24 s (196 k-points) on 4 vCPUs (AMD EPYC).", "Our DFT code, PBEsol+U relaxation (18 atoms, 48 k-points, spin-polarised, 6 steps): 27 s on 4 vCPUs (AMD EPYC).", "Our DFT code, PBEsol+U single point with band energies, 3 runs (18 atoms, 196 k-points, spin-polarised): from 11 s (bands at 15 k-points) to 15 s (bands at 21 k-points) on 16 vCPUs (AMD EPYC), summing to 40 s.", "Our DFT code, PBEsol+U DFPT permittivity and Born charges with their ground state (18 atoms, 75 k-points, further k-points of its own for the field's response, spin-polarised): 40 s on 16 vCPUs (AMD EPYC).", "phonopy, phonon spectrum and thermal properties from given force constants (18 atoms): 6 s on 4 vCPUs (AMD EPYC).", "phonopy, phonon density of states from given force constants (18 atoms): 4 s on 4 vCPUs (AMD EPYC).", "Together these used 14 vCPU-hours."]}}